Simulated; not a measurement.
{"formula": "C7H8S", "space_group": "P2_1/c", "property": "electric field gradients and quadrupole couplings", "method": {"name": "r²SCAN+rVV10", "program": "dft", "known_error": "In our tests on 74 crystals, 83 quadrupole couplings of various elements lay typically 10% from the measured ones, and within 25% four times in five, though small ones can be far off."}, "notes": ["The gradients are for atoms at rest. Vzz is the tensor's principal value of largest size. A coupling is the size of eQVzz/h, for the isotope's tabulated quadrupole moment Q (Stone, IAEA, INDC(NDS)-0833, 2021). A site's number counts its element's sites in the structure's order.", "Our tests had no ²H. Where water or a CH₃, NH₃ or NH₄ group turns, a measured coupling is an average, and can be far smaller.", "The remaining notes are on the crystal's structure and ground state.", "In a crystal of molecules, the gap in r²SCAN+rVV10 was typically 35 to 45% narrower than by G₀W₀ in our tests."], "structure": {"cell": {"a": 5.405, "b": 14.42, "c": 8.755, "beta": 116.89}, "sites": [["C", "4e", 0.0327, 0.1149, 0.412], ["C", "4e", 0.0623, 0.1803, 0.1675], ["C", "4e", 0.1798, 0.164, 0.3426], ["C", "4e", 0.2043, 0.648, 0.4405], ["C", "4e", 0.2341, 0.5838, 0.1939], ["C", "4e", 0.3292, 0.6616, 0.6305], ["C", "4e", 0.3522, 0.6006, 0.3693], ["H", "4e", 0.1244, 0.1015, 0.5483], ["H", "4e", 0.1782, 0.2169, 0.1125], ["H", "4e", 0.1838, 0.5099, 0.6733], ["H", "4e", 0.3049, 0.733, 0.6635], ["H", "4e", 0.3505, 0.5472, 0.1391], ["H", "4e", 0.3879, 0.1883, 0.4258], ["H", "4e", 0.4386, 0.0771, 0.0471], ["H", "4e", 0.4501, 0.1448, 0.8099], ["S", "4e", 0.1574, 0.5938, 0.732]], "relaxed_in": "r²SCAN+rVV10", "starting_structure": "a measured one from the Crystallography Open Database"}, "values": {"sites": {"C1": {"Vzz_1e21_V_per_m2": 2.99, "asymmetry": 0.11}, "C2": {"Vzz_1e21_V_per_m2": 2.86, "asymmetry": 0.14}, "C3": {"Vzz_1e21_V_per_m2": 3.03, "asymmetry": 0.12}, "C4": {"Vzz_1e21_V_per_m2": 2.73, "asymmetry": 0.47}, "C5": {"Vzz_1e21_V_per_m2": 3.12, "asymmetry": 0.07}, "C6": {"Vzz_1e21_V_per_m2": 2.63, "asymmetry": 0.35}, "C7": {"Vzz_1e21_V_per_m2": 2.87, "asymmetry": 0.13}, "H1": {"Vzz_1e21_V_per_m2": 2.91, "asymmetry": 0.06, "isotope": "2H", "quadrupole_coupling_size_MHz": 0.201, "highest_NQR_line_MHz": 0.154}, "H2": {"Vzz_1e21_V_per_m2": 2.87, "asymmetry": 0.06, "isotope": "2H", "quadrupole_coupling_size_MHz": 0.198, "highest_NQR_line_MHz": 0.152}, "H3": {"Vzz_1e21_V_per_m2": 2.13, "asymmetry": 0.16, "isotope": "2H", "quadrupole_coupling_size_MHz": 0.147, "highest_NQR_line_MHz": 0.116}, "H4": {"Vzz_1e21_V_per_m2": 2.68, "asymmetry": 0.03, "isotope": "2H", "quadrupole_coupling_size_MHz": 0.185, "highest_NQR_line_MHz": 0.141}, "H5": {"Vzz_1e21_V_per_m2": 2.83, "asymmetry": 0.05, "isotope": "2H", "quadrupole_coupling_size_MHz": 0.195, "highest_NQR_line_MHz": 0.149}, "H6": {"Vzz_1e21_V_per_m2": 2.87, "asymmetry": 0.06, "isotope": "2H", "quadrupole_coupling_size_MHz": 0.198, "highest_NQR_line_MHz": 0.152}, "H7": {"Vzz_1e21_V_per_m2": 2.79, "asymmetry": 0.07, "isotope": "2H", "quadrupole_coupling_size_MHz": 0.193, "highest_NQR_line_MHz": 0.148}, "H8": {"Vzz_1e21_V_per_m2": 2.73, "asymmetry": 0.03, "isotope": "2H", "quadrupole_coupling_size_MHz": 0.188, "highest_NQR_line_MHz": 0.143}, "S": {"Vzz_1e21_V_per_m2": -25.0, "asymmetry": 0.64, "Vzz_axis": "at 90° to the line to its nearest atom, an H", "isotope": "33S", "quadrupole_coupling_size_MHz": 42.0, "highest_NQR_line_MHz": 22.4}}}, "ground_state": {"method": "r²SCAN+rVV10", "program": "dft", "energy_above_hull_meV_per_atom": 123, "magnetic_order": "none"}, "notes_on_the_results": {"notes": ["By Löwdin's projections, S's p orbital along the axis of Vzz holds 1.93 electrons, and the two across it 1.20 each on average. These counts move charge from anions to cations, so they compare only between sites with like neighbours, and to about 0.03 electron. In our tests such counts followed large changes of a gradient, but not always those of about 10%.", "The remaining notes are on the crystal's structure and ground state.", "Its volume ends 6% smaller than in the measured structure from which it began. The calculation leaves out thermal and zero-point expansion."]}, "run_times": {"this_property": ["r²SCAN+rVV10 single point with electric field gradients (64 atoms, 72 k-points): 23 s on 16 vCPUs (AMD EPYC).", "r²SCAN+rVV10 single point (64 atoms, 72 k-points): 36 s on 16 vCPUs (AMD EPYC).", "Together these used 16 vCPU-minutes."]}}